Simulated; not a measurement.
{"formula": "Ba2Pd6AuSi", "space_group": "C2/m", "property": "Bader charges", "method": {"name": "r²SCAN, with Bader's analysis of the density", "program": "our DFT code", "known_error": "In our tests on over 100 crystals, our DFT code's and VASP's mean charges of an element differed by 0.01 e in the median, and by about 0.3 e at most, in perchlorates, where our DFT code's match a calculation with all the electrons."}, "notes": ["Sites are numbered by element in the order of the structure's list, and are given only where an element's atoms differ by 0.05 e or more.", "A Bader charge is not an oxidation state: in a salt it's usually smaller, and in an alloy it also counts how the atoms share the space.", "Our own script averages the atoms' charges, and gives any maximum of the density on a bond between two like atoms of a non-metal or metalloid to those atoms.", "Electrons between the atoms, as in an electride, count as an atom's unless the density has a maximum there.", "The values leave out spin–orbit coupling."], "values": {"mean_charges_e": {"Ba": 1.33, "Pd": -0.49, "Au": -0.59, "Si": 0.9}, "charges_of_unlike_sites_e": {"Pd1": -0.38, "Pd2": -0.55}, "mean_basin_volumes_Å3": {"Ba": 26.0, "Pd": 21.3, "Au": 25.3, "Si": 12.5}}, "structure": {"cell": {"a": 11.844, "b": 5.595, "c": 8.458, "beta": 128.93}, "sites": [["Ba", "4i", 0.2686, 0, 0.8135], ["Pd", "4i", 0.254, 0, 0.3936], ["Pd", "8j", 0.0175, 0.246, 0.2941], ["Au", "2a", 0, 0, 0], ["Si", "2d", 0, 0.5, 0.5]], "relaxed_in": "r²SCAN", "starting_structure": "a calculated one from the Alexandria database"}, "ground_state": {"method": "r²SCAN", "program": "our DFT code", "energy_above_hull_meV_per_atom": 35, "magnetic_order": "none"}, "run_times": {"this_property": ["Our DFT code, r²SCAN single point with Bader charges (10 atoms, 420 k-points): 22 s on 16 vCPUs (AMD EPYC)."]}}